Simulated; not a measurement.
{"formula": "Y4Co3Ge8", "space_group": "Pmm2", "property": "optical response and colour of a metal", "method": {"name": "r²SCAN", "program": "dft", "known_error": "In our tests on 21 metals, its reflectance near 633 nm missed the measured one by 4 percentage points in the median, but by 19 to 28 in copper, TiN and AuAl₂, and in an earlier test by 38 in VN."}, "notes": ["The spectrum is that of independent particles, without local fields or spin–orbit coupling. The free electrons' damping isn't calculated, but taken as 0.1 eV. The transitions between bands are smeared by 0.1 eV, and their lifetimes, which would smooth peaks and dips, are left out.", "A reflectance is a flat surface's at normal incidence, and the colour is that of its mirror reflection in daylight. They and ε are means over polarisations. The film is free-standing and has that mean ε, and the sunlight is AM1.5G. The sphere is far smaller than the wavelength, and a value for a range is a mean over photon energy. The dip is the lowest clear local minimum from 390 to 750 nm, and its place is only rough.", "The lowest plasmon is taken as the first energy at which ε₁ rises through zero with an ε₂ under 2, or under 5 if that zero is sharp. The strongest peak of energy loss can lie far higher. Over 8 eV ε₁ often grazes zero, so the plasmon can be many eV wide, and another zero could have counted. Its energy hasn't been tested against measurement.", "The remaining notes are on the crystal's structure and ground state.", "r²SCAN puts the magnetic metals Cr, Fe and Co too low in energy beside many of their compounds, so one that has been made can seem unstable, most of all where that element is among its competing phases."], "structure": {"cell": {"a": 4.085, "b": 4.137, "c": 16.211}, "sites": [["Y", "1a", 0, 0, 0], ["Y", "1b", 0, 0.5, 0.4975], ["Y", "1c", 0.5, 0, 0.7842], ["Y", "1d", 0.5, 0.5, 0.2816], ["Co", "1a", 0, 0, 0.1996], ["Co", "1b", 0, 0.5, 0.7112], ["Co", "1c", 0.5, 0, 0.5704], ["Ge", "1a", 0, 0, 0.3393], ["Ge", "1a", 0, 0, 0.6413], ["Ge", "1b", 0, 0.5, 0.1335], ["Ge", "1b", 0, 0.5, 0.8501], ["Ge", "1c", 0.5, 0, 0.1344], ["Ge", "1c", 0.5, 0, 0.4319], ["Ge", "1d", 0.5, 0.5, 0.6408], ["Ge", "1d", 0.5, 0.5, 0.9485]], "relaxed_in": "r²SCAN", "starting_structure": "a guess, made by putting other elements into another crystal's structure, and relaxing or resizing it with learned potentials"}, "values": {"unscreened_plasma_energy_of_free_electrons_eV": 3.79, "least_unscreened_plasma_energy_over_polarisations_eV": 1.53, "polarisation_of_plasmon_and_onset": "along a", "lowest_plasmon_eV": 16.39, "interband_onset_eV": null, "reflectance_percent": {"450 nm": 46, "550 nm": 45, "633 nm": 44, "650 nm": 44}, "permittivity_at_633_nm": {"ε1": 5.1, "ε2": 14}, "dip_in_reflectance": {"wavelength_nm": 740, "reflectance_percent": 43}, "interband_ε2": {"0.5 eV": 58, "0.75 eV": 35, "1 eV": 23, "1.25 eV": 15, "1.5 eV": 14, "2 eV": 14, "3 eV": 15, "5 eV": 11}, "colour_CIELAB": {"L*": 72, "a*": -1, "b*": -1, "C*": 2}, "sunlight_absorbed_by_an_opaque_piece_percent": 48, "daylight_through_a_10_nm_film_percent": 29, "width_of_hyperbolic_range_eV": 0.0, "absorption_of_a_small_sphere_in_water_um2_per_um3": {"400 to 700 nm": 13, "700 to 1350 nm": 8.2}, "mean_interband_ε2_from_800_to_2500_nm": 26}, "ground_state": {"method": "r²SCAN", "program": "dft", "energy_above_hull_meV_per_atom": 12, "magnetic_order": "none"}, "notes_on_the_results": {"notes": ["The free electrons' plasma energy is 3.79 eV (4.8 along a, 4.2 along b and 1.5 along c). The plasmon is given for light polarised along a, where the crystal conducts best. That polarisation's ε₁ first rises through zero at 1.49 eV, but with an ε₂ of 14 that is too damped to count as a plasmon. The lowest zero that is sharp, or has little loss, is the plasmon at 16.39 eV.", "For light polarised along a, the ε₂ of the transitions between bands is already over 1 at 0.3 eV, the lowest energy that is looked at, so no onset is given. A clear window, in which it stays under 1 just above the plasmon, is looked for only where the plasmon lies under 5 eV.", "At 633 nm, depending on the polarisation, it reflects 44% along a, 39% along b and 48% along c, a contrast of 8 points by the unrounded values.", "The absorption of a small sphere of it in water has no strong, clear peak between 0.5 and 5 eV, but rises to 47 μm² per μm³ by 5 eV. The sphere's plasmon needs ε₁ near −3.5 and a small ε₂.", "From 3.31 eV to 4.99 eV, ε₁ is negative for one polarisation and positive for another, and that is the widest of several such stretches. But to count as hyperbolic it has to be larger in size than ε₂ in both, and no such range is 0.05 eV wide. Within that stretch it comes nearest at 3.67 eV, where ε is 0.80 + 16i along a, 2.5 + 13i along b and −2.4 + 12i along c."]}, "run_times": {"this_property": ["r²SCAN single point with independent-particle optics (15 atoms, 224 k-points, 112-point k-mesh for the optics, 222 bands, k·p interpolation between the k-points): 5.3 min on 4 vCPUs (AMD EPYC)."]}}